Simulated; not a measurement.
{"material": "amorphous Nd₀.₆Sc₀.₄O₁.₅ on 4H-SiC", "family": "amorphous insulators on GaN and silicon carbide", "design": {"channel": "4H-SiC", "host": "Nd", "guest": "Sc", "share": 0.4, "nitrogen": 0}, "what": "one periodic stack of amorphous Nd₀.₆Sc₀.₄O₁.₅ and 4H-SiC(0001), with two interfaces", "formula": "Nd23Sc15C120H24O69Si120", "method": "Quenched from the melt with the learned potential PET-MAD, and partly relaxed in r²SCAN (our DFT code) with the channel's inner planes held. The barriers use this stack's line-up, HSE06 edges for the channel, and dielectric-dependent PBE0 edges for the vibrating glass. The channel is two mirrored halves, whose backs are capped with hydrogen and face each other across a gap.", "check_against_measurements": {"summary": "Barriers for holes were compared with 18 photoemission values from three groups, mostly of simple oxides on GaN. A change of insulator within one group's values was 0.63 eV off, against 1.03 eV for predicting no change, but among the metal oxides alone it was hardly better than predicting no change. Barriers for electrons failed the same check (1.6 eV off, no better than no change), and oxynitrides, the interface's own dipole and the other properties are unchecked.", "properties": {"barrier for holes": {"bar": "missed, with an error in a change of 0.63 eV, where 0.5 was allowed and predicting no change gives 1.03", "least_change_taken_as_resolved": "0.65 eV"}}, "failed": {"barrier for electrons": "an error in a change of 1.63 eV, against a bar of 0.50 and 1.60 for predicting no change"}}, "known_limit": "Against 12 measured cases on GaN and SiC, ten of this method's conduction edges were within about 0.8 eV, as often high as low. MgO's was about 3 eV too low, and that of an oxide of Al and Ti 1.5 eV too high. So a change in the barrier for electrons between insulators was no better than predicting none. Where our DFT code holds a lanthanide's 4f shell in the core, it uses pslibrary's PAW files with an added f projector. That projector was set by agreement with VASP, so a repeat in VASP isn't wholly independent.", "caveats": ["The learned potential treated Nd as La. DFT has Nd with its 4f shell in the core, so the edges leave out any 4f levels.", "By our own rule, a cell is partly crystallised if its cations' strongest Bragg peak is over half a perfect crystal's. Glassy ones have 0.15 to 0.4 of it, and some lie between.", "The hybrid's gaps of these glasses can miss those of real films by about 2 eV either way. Silica's is 9.9 eV against a measured 8.9 (Afanas'ev and Stesmans, 2000), and MgO's barriers on GaN are 2.3 eV for holes and 0.1 for electrons, against a measured 1.2 and 2.8 (Supardan and colleagues, 2019)."], "quench_ps": 13.8, "partly_crystallised": false, "strongest_bragg_peak_of_the_cations": 0.415, "barriers_ev": {"electrons": -0.48, "holes": 2.654}, "r2scan_gap_at_one_k_point_ev": 1.777, "largest_force_left_ev_angstrom": 0.084, "structure_from_learned_potential": {"lattice_angstrom": [[9.228, 5.328, 0.0], [-9.228, 5.328, 0.0], [0.0, 0.0, 46.338]], "sites_fractional": [["Si", 0.9992, 0.4986, 0.5916], ["Si", 0.1678, 0.8337, 0.5933], ["Si", 0.9993, 0.9995, 0.5908], ["Si", 0.1683, 0.329, 0.5894], ["Si", 0.3285, 0.6586, 0.5913], ["Si", 0.3347, 0.1693, 0.5904], ["Si", 0.5008, 0.5022, 0.5909], ["Si", 0.6675, 0.8349, 0.5923], ["Si", 0.5022, 0.0032, 0.592], ["Si", 0.6651, 0.3361, 0.5912], ["Si", 0.8341, 0.6687, 0.592], ["Si", 0.8352, 0.1681, 0.5923], ["C", 0.1655, 0.6667, 0.5785], ["C", 0.3338, 0.0001, 0.5786], ["C", 0.166, 0.1624, 0.5765], ["C", 0.3339, 0.4981, 0.5769], ["C", 0.4983, 0.8318, 0.5792], ["C", 0.5, 0.3356, 0.5772], ["C", 0.668, 0.6692, 0.5781], ["C", 0.8326, 0.0008, 0.5781], ["C", 0.6688, 0.1692, 0.5784], ["C", 0.8338, 0.5016, 0.5783], ["C", 0.0016, 0.8332, 0.5785], ["C", 0.0006, 0.3331, 0.5779], ["Si", 0.1663, 0.6669, 0.5375], ["Si", 0.3331, 0.9996, 0.5375], ["Si", 0.1664, 0.1656, 0.5365], ["Si", 0.3336, 0.4999, 0.5367], ["Si", 0.4997, 0.833, 0.5377], ["Si", 0.5, 0.3338, 0.5368], ["Si", 0.667, 0.6673, 0.5373], ["Si", 0.8329, 0.0002, 0.5373], ["Si", 0.6671, 0.1671, 0.5374], ["Si", 0.8335, 0.5004, 0.5373], ["Si", 0.0005, 0.8331, 0.5374], ["Si", 0.9996, 0.3332, 0.5372], ["C", 0.1667, 0.5, 0.5236], ["C", 0.3333, 0.8333, 0.5236], ["C", 0.1667, 1.0, 0.5236], ["C", 0.3333, 0.3333, 0.5236], ["C", 0.5, 0.6667, 0.5236], ["C", 0.5, 0.1667, 0.5236], ["C", 0.6667, 0.5, 0.5236], ["C", 0.8333, 0.8333, 0.5236], ["C", 0.6667, 1.0, 0.5236], ["C", 0.8333, 0.3333, 0.5236], ["C", 0.0, 0.6667, 0.5236], ["C", 0.0, 0.1667, 0.5236], ["Si", 0.1667, 0.5, 0.4827], ["Si", 0.3333, 0.8333, 0.4827], ["Si", 0.1667, 1.0, 0.4827], ["Si", 0.3333, 0.3333, 0.4827], ["Si", 0.5, 0.6667, 0.4827], ["Si", 0.5, 0.1667, 0.4827], ["Si", 0.6667, 0.5, 0.4827], ["Si", 0.8333, 0.8333, 0.4827], ["Si", 0.6667, 1.0, 0.4827], ["Si", 0.8333, 0.3333, 0.4827], ["Si", 0.0, 0.6667, 0.4827], ["Si", 0.0, 0.1667, 0.4827], ["C", 0.1667, 0.6667, 0.4691], ["C", 0.3333, 0.0, 0.4691], ["C", 0.1667, 0.1667, 0.4691], ["C", 0.3333, 0.5, 0.4691], ["C", 0.5, 0.8333, 0.4691], ["C", 0.5, 0.3333, 0.4691], ["C", 0.6667, 0.6667, 0.4691], ["C", 0.8333, 0.0, 0.4691], ["C", 0.6667, 0.1667, 0.4691], ["C", 0.8333, 0.5, 0.4691], ["C", 0.0, 0.8333, 0.4691], ["C", 0.0, 0.3333, 0.4691], ["Si", 0.1667, 0.6667, 0.4284], ["Si", 0.3333, 0.0, 0.4284], ["Si", 0.1667, 0.1667, 0.4284], ["Si", 0.3333, 0.5, 0.4284], ["Si", 0.5, 0.8333, 0.4284], ["Si", 0.5, 0.3333, 0.4284], ["Si", 0.6667, 0.6667, 0.4284], ["Si", 0.8333, 0.0, 0.4284], ["Si", 0.6667, 0.1667, 0.4284], ["Si", 0.8333, 0.5, 0.4284], ["Si", 0.0, 0.8333, 0.4284], ["Si", 0.0, 0.3333, 0.4284], ["C", 1.0, 0.5, 0.4149], ["C", 0.1667, 0.8333, 0.4149], ["C", 0.0, 0.0, 0.4149], ["C", 0.1667, 0.3333, 0.4149], ["C", 0.3333, 0.6667, 0.4149], ["C", 0.3333, 0.1667, 0.4149], ["C", 0.5, 0.5, 0.4149], ["C", 0.6667, 0.8333, 0.4149], ["C", 0.5, 1.0, 0.4149], ["C", 0.6667, 0.3333, 0.4149], ["C", 0.8333, 0.6667, 0.4149], ["C", 0.8333, 0.1667, 0.4149], ["Si", 1.0, 0.5, 0.3741], ["Si", 0.1667, 0.8333, 0.3741], ["Si", 0.0, 0.0, 0.3741], ["Si", 0.1667, 0.3333, 0.3741], ["Si", 0.3333, 0.6667, 0.3741], ["Si", 0.3333, 0.1667, 0.3741], ["Si", 0.5, 0.5, 0.3741], ["Si", 0.6667, 0.8333, 0.3741], ["Si", 0.5, 1.0, 0.3741], ["Si", 0.6667, 0.3333, 0.3741], ["Si", 0.8333, 0.6667, 0.3741], ["Si", 0.8333, 0.1667, 0.3741], ["C", 0.1667, 0.6667, 0.3604], ["C", 0.3333, 0.0, 0.3604], ["C", 0.1667, 0.1667, 0.3604], ["C", 0.3333, 0.5, 0.3604], ["C", 0.5, 0.8333, 0.3604], ["C", 0.5, 0.3333, 0.3604], ["C", 0.6667, 0.6667, 0.3604], ["C", 0.8333, 0.0, 0.3604], ["C", 0.6667, 0.1667, 0.3604], ["C", 0.8333, 0.5, 0.3604], ["C", 0.0, 0.8333, 0.3604], ["C", 0.0, 0.3333, 0.3604], ["H", 0.1667, 0.6667, 0.3374], ["H", 0.3333, 0.0, 0.3374], ["H", 0.1667, 0.1667, 0.3374], ["H", 0.3333, 0.5, 0.3374], ["H", 0.5, 0.8333, 0.3374], ["H", 0.5, 0.3333, 0.3374], ["H", 0.6667, 0.6667, 0.3374], ["H", 0.8333, 0.0, 0.3374], ["H", 0.6667, 0.1667, 0.3374], ["H", 0.8333, 0.5, 0.3374], ["H", 0.0, 0.8333, 0.3374], ["H", 0.0, 0.3333, 0.3374], ["Si", 0.9907, 0.4911, 0.9999], ["Si", 0.1646, 0.8388, 0.0001], ["Si", 0.0063, 0.0096, 0.0015], ["Si", 0.1658, 0.3373, 0.0003], ["Si", 0.3332, 0.6657, 0.0017], ["Si", 0.3334, 0.1716, 0.9986], ["Si", 0.4992, 0.5053, 0.9995], ["Si", 0.6759, 0.8363, 0.0006], ["Si", 0.5006, 0.9966, 0.9997], ["Si", 0.6643, 0.3299, 0.9984], ["Si", 0.8303, 0.6631, 0.9995], ["Si", 0.8329, 0.1648, 0.9998], ["C", 0.1623, 0.6664, 0.0122], ["C", 0.3342, 0.003, 0.0125], ["C", 0.1714, 0.173, 0.0143], ["C", 0.3324, 0.5008, 0.0143], ["C", 0.5032, 0.8322, 0.0134], ["C", 0.5004, 0.3359, 0.0121], ["C", 0.6678, 0.6671, 0.0139], ["C", 0.8368, 0.0027, 0.0144], ["C", 0.6652, 0.1651, 0.0131], ["C", 0.8293, 0.4969, 0.0132], ["C", 0.9975, 0.8347, 0.0131], ["C", 0.9979, 0.3319, 0.014], ["Si", 0.1654, 0.6664, 0.054], ["Si", 0.3336, 0.001, 0.0539], ["Si", 0.168, 0.1681, 0.0546], ["Si", 0.3333, 0.4999, 0.0547], ["Si", 0.501, 0.8333, 0.0544], ["Si", 0.5001, 0.3336, 0.0536], ["Si", 0.6669, 0.6666, 0.0544], ["Si", 0.8339, 0.0006, 0.0547], ["Si", 0.6663, 0.1666, 0.054], ["Si", 0.8322, 0.499, 0.0541], ["Si", 0.9993, 0.8333, 0.0542], ["Si", 0.9994, 0.333, 0.0544], ["C", 0.1667, 0.5, 0.0678], ["C", 0.3333, 0.8333, 0.0678], ["C", 0.1667, 1.0, 0.0678], ["C", 0.3333, 0.3333, 0.0678], ["C", 0.5, 0.6667, 0.0678], ["C", 0.5, 0.1667, 0.0678], ["C", 0.6667, 0.5, 0.0678], ["C", 0.8333, 0.8333, 0.0678], ["C", 0.6667, 1.0, 0.0678], ["C", 0.8333, 0.3333, 0.0678], ["C", 0.0, 0.6667, 0.0678], ["C", 0.0, 0.1667, 0.0678], ["Si", 0.1667, 0.5, 0.1087], ["Si", 0.3333, 0.8333, 0.1087], ["Si", 0.1667, 1.0, 0.1087], ["Si", 0.3333, 0.3333, 0.1087], ["Si", 0.5, 0.6667, 0.1087], ["Si", 0.5, 0.1667, 0.1087], ["Si", 0.6667, 0.5, 0.1087], ["Si", 0.8333, 0.8333, 0.1087], ["Si", 0.6667, 1.0, 0.1087], ["Si", 0.8333, 0.3333, 0.1087], ["Si", 0.0, 0.6667, 0.1087], ["Si", 0.0, 0.1667, 0.1087], ["C", 0.1667, 0.6667, 0.1223], ["C", 0.3333, 0.0, 0.1223], ["C", 0.1667, 0.1667, 0.1223], ["C", 0.3333, 0.5, 0.1223], ["C", 0.5, 0.8333, 0.1223], ["C", 0.5, 0.3333, 0.1223], ["C", 0.6667, 0.6667, 0.1223], ["C", 0.8333, 0.0, 0.1223], ["C", 0.6667, 0.1667, 0.1223], ["C", 0.8333, 0.5, 0.1223], ["C", 0.0, 0.8333, 0.1223], ["C", 0.0, 0.3333, 0.1223], ["Si", 0.1667, 0.6667, 0.163], ["Si", 0.3333, 0.0, 0.163], ["Si", 0.1667, 0.1667, 0.163], ["Si", 0.3333, 0.5, 0.163], ["Si", 0.5, 0.8333, 0.163], ["Si", 0.5, 0.3333, 0.163], ["Si", 0.6667, 0.6667, 0.163], ["Si", 0.8333, 0.0, 0.163], ["Si", 0.6667, 0.1667, 0.163], ["Si", 0.8333, 0.5, 0.163], ["Si", 0.0, 0.8333, 0.163], ["Si", 0.0, 0.3333, 0.163], ["C", 1.0, 0.5, 0.1765], ["C", 0.1667, 0.8333, 0.1765], ["C", 0.0, 0.0, 0.1765], ["C", 0.1667, 0.3333, 0.1765], ["C", 0.3333, 0.6667, 0.1765], ["C", 0.3333, 0.1667, 0.1765], ["C", 0.5, 0.5, 0.1765], ["C", 0.6667, 0.8333, 0.1765], ["C", 0.5, 1.0, 0.1765], ["C", 0.6667, 0.3333, 0.1765], ["C", 0.8333, 0.6667, 0.1765], ["C", 0.8333, 0.1667, 0.1765], ["Si", 1.0, 0.5, 0.2173], ["Si", 0.1667, 0.8333, 0.2173], ["Si", 0.0, 0.0, 0.2173], ["Si", 0.1667, 0.3333, 0.2173], ["Si", 0.3333, 0.6667, 0.2173], ["Si", 0.3333, 0.1667, 0.2173], ["Si", 0.5, 0.5, 0.2173], ["Si", 0.6667, 0.8333, 0.2173], ["Si", 0.5, 1.0, 0.2173], ["Si", 0.6667, 0.3333, 0.2173], ["Si", 0.8333, 0.6667, 0.2173], ["Si", 0.8333, 0.1667, 0.2173], ["C", 0.1667, 0.6667, 0.231], ["C", 0.3333, 0.0, 0.231], ["C", 0.1667, 0.1667, 0.231], ["C", 0.3333, 0.5, 0.231], ["C", 0.5, 0.8333, 0.231], ["C", 0.5, 0.3333, 0.231], ["C", 0.6667, 0.6667, 0.231], ["C", 0.8333, 0.0, 0.231], ["C", 0.6667, 0.1667, 0.231], ["C", 0.8333, 0.5, 0.231], ["C", 0.0, 0.8333, 0.231], ["C", 0.0, 0.3333, 0.231], ["H", 0.1667, 0.6667, 0.2541], ["H", 0.3333, 0.0, 0.2541], ["H", 0.1667, 0.1667, 0.2541], ["H", 0.3333, 0.5, 0.2541], ["H", 0.5, 0.8333, 0.2541], ["H", 0.5, 0.3333, 0.2541], ["H", 0.6667, 0.6667, 0.2541], ["H", 0.8333, 0.0, 0.2541], ["H", 0.6667, 0.1667, 0.2541], ["H", 0.8333, 0.5, 0.2541], ["H", 0.0, 0.8333, 0.2541], ["H", 0.0, 0.3333, 0.2541], ["O", 0.7523, 0.9176, 0.8492], ["O", 0.1614, 0.841, 0.9639], ["O", 0.4659, 0.6412, 0.8575], ["O", 0.012, 0.0976, 0.9098], ["Nd", 0.1734, 0.0242, 0.6582], ["Nd", 0.9775, 0.3522, 0.8317], ["O", 0.4435, 0.8339, 0.7155], ["Nd", 0.6255, 0.2485, 0.7971], ["Sc", 0.6011, 0.5339, 0.7663], ["O", 0.1564, 0.8995, 0.7114], ["O", 0.2389, 0.04, 0.8851], ["Nd", 0.6689, 0.2007, 0.6617], ["O", 0.3355, 0.3556, 0.9074], ["O", 0.4341, 0.1565, 0.6782], ["O", 0.5735, 0.9756, 0.7971], ["O", 0.8379, 0.1655, 0.6282], ["O", 0.7425, 0.9815, 0.7435], ["O", 0.8065, 0.4326, 0.8284], ["Sc", 0.7157, 0.3732, 0.8682], ["O", 0.6557, 0.3411, 0.6263], ["Nd", 0.3578, 0.1732, 0.7225], ["O", 0.3267, 0.175, 0.9625], ["O", 0.3105, 0.8347, 0.763], ["Sc", 0.4727, 0.3495, 0.6551], ["O", 0.5263, 0.1919, 0.8452], ["O", 0.8922, 0.3602, 0.6861], ["O", 0.6754, 0.8385, 0.6282], ["O", 0.3061, 0.49, 0.8011], ["O", 0.2537, 0.7568, 0.9141], ["Sc", 0.1523, 0.6597, 0.9504], ["O", 0.8784, 0.2869, 0.7771], ["Nd", 0.3788, 0.0302, 0.929], ["O", 0.8143, 0.8328, 0.6841], ["O", 0.9821, 0.4813, 0.9641], ["Nd", 0.6146, 0.472, 0.9302], ["O", 0.9948, 0.4917, 0.6272], ["O", 0.6661, 0.4954, 0.6738], ["O", 0.7863, 0.5194, 0.7672], ["O", 0.164, 0.3434, 0.9652], ["O", 0.5362, 0.1511, 0.7482], ["Nd", 0.9274, 0.5873, 0.6638], ["Sc", 0.4786, 0.4962, 0.8268], ["Sc", 0.8492, 0.0122, 0.6547], ["O", 0.5106, 0.6797, 0.6793], ["O", 0.8336, 0.6739, 0.6276], ["Sc", 0.6657, 0.668, 0.6543], ["O", 0.9411, 0.8664, 0.7803], ["O", 0.1357, 0.5002, 0.8672], ["O", 0.7004, 0.8453, 0.9653], ["O", 0.328, 0.3462, 0.6849], ["O", 0.17, 0.8386, 0.6293], ["O", 0.5705, 0.9931, 0.9077], ["Nd", 0.8899, 0.6749, 0.8119], ["O", 0.0072, 0.1477, 0.8175], ["O", 0.9962, 0.9994, 0.6264], ["Sc", 0.5212, 0.9626, 0.7531], ["O", 0.0648, 0.5939, 0.802], ["Sc", 0.6894, 0.7165, 0.8663], ["Nd", 0.8984, 0.8586, 0.9355], ["O", 0.3381, 0.1803, 0.6258], ["Nd", 0.3661, 0.5283, 0.7171], ["Nd", 0.5169, 0.7883, 0.9336], ["O", 0.5074, 0.5101, 0.6265], ["Nd", 0.1174, 0.7143, 0.8745], ["Sc", 0.3989, 0.2352, 0.873], ["Nd", 0.4011, 0.8115, 0.6582], ["Nd", 0.9099, 0.205, 0.7207], ["O", 0.5993, 0.6752, 0.7382], ["O", 0.6798, 0.7244, 0.9085], ["Nd", 0.1218, 0.4046, 0.6592], ["O", 0.6538, 0.66, 0.8048], ["O", 0.1805, 0.656, 0.6822], ["Nd", 0.7871, 0.9543, 0.7972], ["O", 0.8244, 0.6569, 0.964], ["O", 0.5087, 0.0102, 0.6272], ["O", 0.3254, 0.6633, 0.9661], ["O", 0.125, 0.5361, 0.7376], ["O", 0.0274, 0.033, 0.9665], ["O", 0.5517, 0.2555, 0.9028], ["O", 0.2885, 0.3164, 0.8486], ["Sc", 0.2993, 0.4693, 0.8769], ["O", 0.3091, 0.8296, 0.8459], ["Sc", 0.2262, 0.7512, 0.723], ["Nd", 0.8027, 0.2667, 0.9275], ["Sc", 0.6454, 0.8394, 0.7079], ["Nd", 0.5721, 0.9989, 0.8592], ["Sc", 0.9661, 0.4886, 0.7659], ["O", 0.0984, 0.1444, 0.7431], ["Nd", 0.2204, 0.259, 0.7877], ["O", 0.4848, 0.3596, 0.7973], ["O", 0.1736, 0.3149, 0.6238], ["O", 0.0119, 0.1468, 0.6814], ["Sc", 0.1805, 0.2175, 0.9385], ["O", 0.6027, 0.4888, 0.8616], ["O", 0.3114, 0.6334, 0.6262], ["Nd", 0.9599, 0.9014, 0.7327], ["O", 0.9218, 0.786, 0.8596], ["O", 0.4088, 0.3842, 0.7463], ["O", 0.4992, 0.5224, 0.9648], ["O", 0.8463, 0.4927, 0.9014], ["Nd", 0.3218, 0.7201, 0.8052], ["O", 0.8323, 0.1615, 0.965], ["O", 0.7092, 0.0263, 0.6843], ["Nd", 0.0261, 0.0455, 0.8635], ["O", 0.6635, 0.3242, 0.9627], ["O", 0.4972, 0.9799, 0.9646], ["O", 0.7978, 0.2301, 0.8674]]}, "structure_after_r2scan": {"lattice_angstrom": [[9.228, 5.328, 0.0], [-9.228, 5.328, 0.0], [0.0, 0.0, 46.338]], "sites_fractional": [["Si", 0.9994, 0.4977, 0.5915], ["Si", 0.1678, 0.8331, 0.593], ["Si", 0.0005, 0.9994, 0.5912], ["Si", 0.168, 0.3286, 0.5898], ["Si", 0.3283, 0.6578, 0.5917], ["Si", 0.3348, 0.1691, 0.5905], ["Si", 0.5009, 0.5016, 0.5911], ["Si", 0.6677, 0.8343, 0.5926], ["Si", 0.5011, 0.0009, 0.5925], ["Si", 0.6656, 0.3355, 0.5915], ["Si", 0.8344, 0.668, 0.592], ["Si", 0.8349, 0.1674, 0.5924], ["C", 0.1658, 0.6661, 0.5786], ["C", 0.3342, 0.9999, 0.5788], ["C", 0.1663, 0.1626, 0.5768], ["C", 0.3339, 0.4976, 0.5772], ["C", 0.4983, 0.8309, 0.5795], ["C", 0.5005, 0.3352, 0.5775], ["C", 0.6681, 0.6686, 0.5783], ["C", 0.8334, 0.0003, 0.5785], ["C", 0.6678, 0.1677, 0.5788], ["C", 0.8339, 0.5008, 0.5784], ["C", 0.0015, 0.833, 0.5786], ["C", 0.0004, 0.3323, 0.578], ["Si", 0.1663, 0.6668, 0.5375], ["Si", 0.3332, 0.9996, 0.5375], ["Si", 0.1664, 0.1655, 0.5366], ["Si", 0.3337, 0.4997, 0.5368], ["Si", 0.4996, 0.8327, 0.5378], ["Si", 0.5, 0.3337, 0.5369], ["Si", 0.6669, 0.6672, 0.5374], ["Si", 0.8332, 0.0, 0.5374], ["Si", 0.6669, 0.1668, 0.5376], ["Si", 0.8334, 0.5002, 0.5374], ["Si", 0.0005, 0.8332, 0.5375], ["Si", 0.9996, 0.3329, 0.5372], ["C", 0.1667, 0.5, 0.5236], ["C", 0.3333, 0.8333, 0.5236], ["C", 0.1667, 1.0, 0.5236], ["C", 0.3333, 0.3333, 0.5236], ["C", 0.5, 0.6667, 0.5236], ["C", 0.5, 0.1667, 0.5236], ["C", 0.6667, 0.5, 0.5236], ["C", 0.8333, 0.8333, 0.5236], ["C", 0.6667, 1.0, 0.5236], ["C", 0.8333, 0.3333, 0.5236], ["C", 0.0, 0.6667, 0.5236], ["C", 0.0, 0.1667, 0.5236], ["Si", 0.1667, 0.5, 0.4827], ["Si", 0.3333, 0.8333, 0.4827], ["Si", 0.1667, 1.0, 0.4827], ["Si", 0.3333, 0.3333, 0.4827], ["Si", 0.5, 0.6667, 0.4827], ["Si", 0.5, 0.1667, 0.4827], ["Si", 0.6667, 0.5, 0.4827], ["Si", 0.8333, 0.8333, 0.4827], ["Si", 0.6667, 1.0, 0.4827], ["Si", 0.8333, 0.3333, 0.4827], ["Si", 0.0, 0.6667, 0.4827], ["Si", 0.0, 0.1667, 0.4827], ["C", 0.1667, 0.6667, 0.4691], ["C", 0.3333, 0.0, 0.4691], ["C", 0.1667, 0.1667, 0.4691], ["C", 0.3333, 0.5, 0.4691], ["C", 0.5, 0.8333, 0.4691], ["C", 0.5, 0.3333, 0.4691], ["C", 0.6667, 0.6667, 0.4691], ["C", 0.8333, 0.0, 0.4691], ["C", 0.6667, 0.1667, 0.4691], ["C", 0.8333, 0.5, 0.4691], ["C", 0.0, 0.8333, 0.4691], ["C", 0.0, 0.3333, 0.4691], ["Si", 0.1667, 0.6667, 0.4284], ["Si", 0.3333, 0.0, 0.4284], ["Si", 0.1667, 0.1667, 0.4284], ["Si", 0.3333, 0.5, 0.4284], ["Si", 0.5, 0.8333, 0.4284], ["Si", 0.5, 0.3333, 0.4284], ["Si", 0.6667, 0.6667, 0.4284], ["Si", 0.8333, 0.0, 0.4284], ["Si", 0.6667, 0.1667, 0.4284], ["Si", 0.8333, 0.5, 0.4284], ["Si", 0.0, 0.8333, 0.4284], ["Si", 0.0, 0.3333, 0.4284], ["C", 1.0, 0.5, 0.4149], ["C", 0.1667, 0.8333, 0.4149], ["C", 0.0, 0.0, 0.4149], ["C", 0.1667, 0.3333, 0.4149], ["C", 0.3333, 0.6667, 0.4149], ["C", 0.3333, 0.1667, 0.4149], ["C", 0.5, 0.5, 0.4149], ["C", 0.6667, 0.8333, 0.4149], ["C", 0.5, 1.0, 0.4149], ["C", 0.6667, 0.3333, 0.4149], ["C", 0.8333, 0.6667, 0.4149], ["C", 0.8333, 0.1667, 0.4149], ["Si", 1.0, 0.5, 0.3741], ["Si", 0.1667, 0.8333, 0.3741], ["Si", 0.0, 0.0, 0.3741], ["Si", 0.1667, 0.3333, 0.3741], ["Si", 0.3333, 0.6667, 0.3741], ["Si", 0.3333, 0.1667, 0.3741], ["Si", 0.5, 0.5, 0.3741], ["Si", 0.6667, 0.8333, 0.3741], ["Si", 0.5, 1.0, 0.3741], ["Si", 0.6667, 0.3333, 0.3741], ["Si", 0.8333, 0.6667, 0.3741], ["Si", 0.8333, 0.1667, 0.3741], ["C", 0.1667, 0.6667, 0.3604], ["C", 0.3333, 0.0, 0.3604], ["C", 0.1667, 0.1667, 0.3604], ["C", 0.3333, 0.5, 0.3604], ["C", 0.5, 0.8333, 0.3604], ["C", 0.5, 0.3333, 0.3604], ["C", 0.6667, 0.6667, 0.3604], ["C", 0.8333, 0.0, 0.3604], ["C", 0.6667, 0.1667, 0.3604], ["C", 0.8333, 0.5, 0.3604], ["C", 0.0, 0.8333, 0.3604], ["C", 0.0, 0.3333, 0.3604], ["H", 0.1667, 0.6667, 0.3374], ["H", 0.3333, 0.0, 0.3374], ["H", 0.1667, 0.1667, 0.3374], ["H", 0.3333, 0.5, 0.3374], ["H", 0.5, 0.8333, 0.3374], ["H", 0.5, 0.3333, 0.3374], ["H", 0.6667, 0.6667, 0.3374], ["H", 0.8333, 0.0, 0.3374], ["H", 0.6667, 0.1667, 0.3374], ["H", 0.8333, 0.5, 0.3374], ["H", 0.0, 0.8333, 0.3374], ["H", 0.0, 0.3333, 0.3374], ["Si", 0.9906, 0.4903, 0.9998], ["Si", 0.1654, 0.8383, 0.9998], ["Si", 0.0056, 0.0078, 0.0014], ["Si", 0.1658, 0.3362, 0.0001], ["Si", 0.3322, 0.6648, 0.0012], ["Si", 0.3328, 0.1696, 0.9984], ["Si", 0.4989, 0.5041, 0.9991], ["Si", 0.6729, 0.8354, 0.0009], ["Si", 0.5007, 0.9971, 0.9993], ["Si", 0.6637, 0.3305, 0.9984], ["Si", 0.8305, 0.6634, 0.9988], ["Si", 0.8335, 0.1648, 0.9992], ["C", 0.1623, 0.6659, 0.0121], ["C", 0.3344, 0.0023, 0.0123], ["C", 0.1709, 0.1718, 0.0141], ["C", 0.3324, 0.5005, 0.014], ["C", 0.5014, 0.832, 0.0133], ["C", 0.4994, 0.3348, 0.012], ["C", 0.6674, 0.6667, 0.0136], ["C", 0.836, 0.0019, 0.0141], ["C", 0.6656, 0.1654, 0.0126], ["C", 0.8294, 0.4973, 0.0129], ["C", 0.9981, 0.8339, 0.0128], ["C", 0.9982, 0.3314, 0.0138], ["Si", 0.1652, 0.6661, 0.0539], ["Si", 0.3337, 0.0009, 0.0538], ["Si", 0.168, 0.168, 0.0545], ["Si", 0.3332, 0.4998, 0.0544], ["Si", 0.5006, 0.8331, 0.0543], ["Si", 0.4997, 0.3334, 0.0535], ["Si", 0.6669, 0.6664, 0.0542], ["Si", 0.8339, 0.0005, 0.0545], ["Si", 0.6664, 0.1666, 0.0537], ["Si", 0.8321, 0.4991, 0.0539], ["Si", 0.9992, 0.833, 0.054], ["Si", 0.9994, 0.3327, 0.0543], ["C", 0.1667, 0.5, 0.0678], ["C", 0.3333, 0.8333, 0.0678], ["C", 0.1667, 1.0, 0.0678], ["C", 0.3333, 0.3333, 0.0678], ["C", 0.5, 0.6667, 0.0678], ["C", 0.5, 0.1667, 0.0678], ["C", 0.6667, 0.5, 0.0678], ["C", 0.8333, 0.8333, 0.0678], ["C", 0.6667, 1.0, 0.0678], ["C", 0.8333, 0.3333, 0.0678], ["C", 0.0, 0.6667, 0.0678], ["C", 0.0, 0.1667, 0.0678], ["Si", 0.1667, 0.5, 0.1087], ["Si", 0.3333, 0.8333, 0.1087], ["Si", 0.1667, 1.0, 0.1087], ["Si", 0.3333, 0.3333, 0.1087], ["Si", 0.5, 0.6667, 0.1087], ["Si", 0.5, 0.1667, 0.1087], ["Si", 0.6667, 0.5, 0.1087], ["Si", 0.8333, 0.8333, 0.1087], ["Si", 0.6667, 1.0, 0.1087], ["Si", 0.8333, 0.3333, 0.1087], ["Si", 0.0, 0.6667, 0.1087], ["Si", 0.0, 0.1667, 0.1087], ["C", 0.1667, 0.6667, 0.1223], ["C", 0.3333, 0.0, 0.1223], ["C", 0.1667, 0.1667, 0.1223], ["C", 0.3333, 0.5, 0.1223], ["C", 0.5, 0.8333, 0.1223], ["C", 0.5, 0.3333, 0.1223], ["C", 0.6667, 0.6667, 0.1223], ["C", 0.8333, 0.0, 0.1223], ["C", 0.6667, 0.1667, 0.1223], ["C", 0.8333, 0.5, 0.1223], ["C", 0.0, 0.8333, 0.1223], ["C", 0.0, 0.3333, 0.1223], ["Si", 0.1667, 0.6667, 0.163], ["Si", 0.3333, 0.0, 0.163], ["Si", 0.1667, 0.1667, 0.163], ["Si", 0.3333, 0.5, 0.163], ["Si", 0.5, 0.8333, 0.163], ["Si", 0.5, 0.3333, 0.163], ["Si", 0.6667, 0.6667, 0.163], ["Si", 0.8333, 0.0, 0.163], ["Si", 0.6667, 0.1667, 0.163], ["Si", 0.8333, 0.5, 0.163], ["Si", 0.0, 0.8333, 0.163], ["Si", 0.0, 0.3333, 0.163], ["C", 1.0, 0.5, 0.1765], ["C", 0.1667, 0.8333, 0.1765], ["C", 0.0, 0.0, 0.1765], ["C", 0.1667, 0.3333, 0.1765], ["C", 0.3333, 0.6667, 0.1765], ["C", 0.3333, 0.1667, 0.1765], ["C", 0.5, 0.5, 0.1765], ["C", 0.6667, 0.8333, 0.1765], ["C", 0.5, 1.0, 0.1765], ["C", 0.6667, 0.3333, 0.1765], ["C", 0.8333, 0.6667, 0.1765], ["C", 0.8333, 0.1667, 0.1765], ["Si", 1.0, 0.5, 0.2173], ["Si", 0.1667, 0.8333, 0.2173], ["Si", 0.0, 0.0, 0.2173], ["Si", 0.1667, 0.3333, 0.2173], ["Si", 0.3333, 0.6667, 0.2173], ["Si", 0.3333, 0.1667, 0.2173], ["Si", 0.5, 0.5, 0.2173], ["Si", 0.6667, 0.8333, 0.2173], ["Si", 0.5, 1.0, 0.2173], ["Si", 0.6667, 0.3333, 0.2173], ["Si", 0.8333, 0.6667, 0.2173], ["Si", 0.8333, 0.1667, 0.2173], ["C", 0.1667, 0.6667, 0.231], ["C", 0.3333, 0.0, 0.231], ["C", 0.1667, 0.1667, 0.231], ["C", 0.3333, 0.5, 0.231], ["C", 0.5, 0.8333, 0.231], ["C", 0.5, 0.3333, 0.231], ["C", 0.6667, 0.6667, 0.231], ["C", 0.8333, 0.0, 0.231], ["C", 0.6667, 0.1667, 0.231], ["C", 0.8333, 0.5, 0.231], ["C", 0.0, 0.8333, 0.231], ["C", 0.0, 0.3333, 0.231], ["H", 0.1667, 0.6667, 0.2541], ["H", 0.3333, 0.0, 0.2541], ["H", 0.1667, 0.1667, 0.2541], ["H", 0.3333, 0.5, 0.2541], ["H", 0.5, 0.8333, 0.2541], ["H", 0.5, 0.3333, 0.2541], ["H", 0.6667, 0.6667, 0.2541], ["H", 0.8333, 0.0, 0.2541], ["H", 0.6667, 0.1667, 0.2541], ["H", 0.8333, 0.5, 0.2541], ["H", 0.0, 0.8333, 0.2541], ["H", 0.0, 0.3333, 0.2541], ["O", 0.7569, 0.912, 0.8484], ["O", 0.1661, 0.8409, 0.9636], ["O", 0.4663, 0.6317, 0.8566], ["O", 0.0115, 0.0783, 0.9085], ["Nd", 0.1805, 0.0172, 0.6569], ["Nd", 0.9788, 0.3537, 0.8314], ["O", 0.4427, 0.8332, 0.7148], ["Nd", 0.6301, 0.2494, 0.7967], ["Sc", 0.6031, 0.5314, 0.7656], ["O", 0.1646, 0.912, 0.7113], ["O", 0.2378, 0.0217, 0.883], ["Nd", 0.6666, 0.1938, 0.6604], ["O", 0.33, 0.347, 0.9063], ["O", 0.439, 0.1573, 0.6781], ["O", 0.5805, 0.9739, 0.7965], ["O", 0.8354, 0.1641, 0.6284], ["O", 0.7579, 0.9847, 0.7429], ["O", 0.8084, 0.4311, 0.8282], ["Sc", 0.7163, 0.3681, 0.8679], ["O", 0.6585, 0.3413, 0.6268], ["Nd", 0.3554, 0.1773, 0.7217], ["O", 0.3247, 0.1682, 0.962], ["O", 0.3115, 0.8231, 0.763], ["Sc", 0.4739, 0.3492, 0.6555], ["O", 0.5322, 0.1869, 0.845], ["O", 0.8874, 0.3577, 0.6847], ["O", 0.6761, 0.8385, 0.6287], ["O", 0.3102, 0.4918, 0.8007], ["O", 0.2598, 0.7621, 0.9142], ["Sc", 0.1471, 0.657, 0.9495], ["O", 0.8788, 0.2883, 0.7783], ["Nd", 0.3714, 0.022, 0.9292], ["O", 0.8194, 0.837, 0.6851], ["O", 0.9822, 0.4805, 0.9641], ["Nd", 0.6116, 0.4688, 0.9297], ["O", 0.9957, 0.489, 0.6272], ["O", 0.6703, 0.498, 0.6743], ["O", 0.7858, 0.5101, 0.7677], ["O", 0.1661, 0.3403, 0.9649], ["O", 0.5203, 0.1445, 0.7503], ["Nd", 0.9191, 0.5773, 0.6626], ["Sc", 0.4822, 0.4908, 0.8263], ["Sc", 0.854, 0.0153, 0.6546], ["O", 0.5128, 0.6792, 0.6796], ["O", 0.8342, 0.6723, 0.6277], ["Sc", 0.6681, 0.668, 0.6541], ["O", 0.9361, 0.8586, 0.7791], ["O", 0.1415, 0.5067, 0.8652], ["O", 0.6905, 0.8443, 0.9653], ["O", 0.3322, 0.3503, 0.6857], ["O", 0.1706, 0.8387, 0.6292], ["O", 0.5725, 0.9951, 0.9073], ["Nd", 0.8868, 0.6686, 0.8109], ["O", 0.0084, 0.1484, 0.8173], ["O", 0.0, 0.9989, 0.6271], ["Sc", 0.5181, 0.9608, 0.7536], ["O", 0.0691, 0.5969, 0.8022], ["Sc", 0.6854, 0.7093, 0.8662], ["Nd", 0.8755, 0.8602, 0.9368], ["O", 0.3387, 0.1802, 0.626], ["Nd", 0.3674, 0.5288, 0.7176], ["Nd", 0.5108, 0.7901, 0.934], ["O", 0.5094, 0.5095, 0.6268], ["Nd", 0.1421, 0.7349, 0.8726], ["Sc", 0.3958, 0.2218, 0.8725], ["Nd", 0.4064, 0.8063, 0.6585], ["Nd", 0.9106, 0.2063, 0.7191], ["O", 0.5954, 0.6753, 0.7389], ["O", 0.6654, 0.7161, 0.9082], ["Nd", 0.1187, 0.4087, 0.6584], ["O", 0.6564, 0.6534, 0.8045], ["O", 0.1801, 0.6584, 0.6816], ["Nd", 0.796, 0.9561, 0.7965], ["O", 0.8261, 0.66, 0.9632], ["O", 0.5062, 0.0036, 0.628], ["O", 0.3227, 0.6634, 0.9654], ["O", 0.127, 0.5296, 0.7366], ["O", 0.0267, 0.0293, 0.9663], ["O", 0.5406, 0.2457, 0.9038], ["O", 0.2893, 0.3069, 0.8474], ["Sc", 0.2965, 0.4602, 0.8754], ["O", 0.3345, 0.8362, 0.8452], ["Sc", 0.227, 0.7515, 0.7219], ["Nd", 0.7741, 0.2523, 0.9285], ["Sc", 0.6481, 0.8386, 0.7081], ["Nd", 0.5851, 0.0003, 0.8587], ["Sc", 0.9706, 0.4877, 0.766], ["O", 0.1098, 0.1492, 0.7435], ["Nd", 0.2272, 0.2632, 0.7879], ["O", 0.4839, 0.3513, 0.7971], ["O", 0.1701, 0.3136, 0.6242], ["O", 0.0139, 0.1555, 0.6819], ["Sc", 0.176, 0.2085, 0.9389], ["O", 0.6076, 0.4863, 0.861], ["O", 0.3114, 0.6325, 0.6267], ["Nd", 0.9671, 0.9144, 0.7319], ["O", 0.9343, 0.7808, 0.8572], ["O", 0.4088, 0.3843, 0.7468], ["O", 0.4985, 0.5176, 0.9643], ["O", 0.826, 0.4738, 0.9036], ["Nd", 0.3232, 0.7156, 0.805], ["O", 0.8346, 0.1608, 0.9644], ["O", 0.7082, 0.0254, 0.6843], ["Nd", 0.0246, 0.0335, 0.8624], ["O", 0.6593, 0.325, 0.9626], ["O", 0.4983, 0.9815, 0.9639], ["O", 0.8026, 0.2277, 0.866]]}, "definitions": "The barrier for holes is the channel's valence edge less the insulator's, and that for electrons is the insulator's conduction edge less the channel's. By our own rule, the glass's valence edge passes over one filled level for every 20 anions, which in oxides usually puts it 0.2 to 0.7 eV under the highest, and with nitrogen can put it further. Its conduction edge passes over up to as many empty levels that are spread over fewer than ten atoms.", "run_times": ["r²SCAN and HSE06 on the channel's crystal in our DFT code (8 atoms): 8 s on 16 vCPUs (Intel Xeon).", "melt, quench and vibrations of the glass with PET-MAD, 6 runs (100 atoms): 854 to 1,808 s each on 4 vCPUs (AMD EPYC, Intel Xeon).", "r²SCAN relaxation of the glass in our DFT code, 6 runs (100 atoms): 264 to 701 s each on 16 vCPUs (AMD EPYC, Intel Xeon).", "levels of the glass in our DFT code, once with HSE06 and twice with dielectric-dependent PBE0, 6 runs (100 atoms): 231 to 474 s each on 16 vCPUs (AMD EPYC, Intel Xeon).", "melt and quench of the insulator on the channel with PET-MAD, 10 runs (275 atoms): 754 to 4,986 s each on 16 vCPUs (AMD EPYC, Intel Xeon).", "r²SCAN relaxation of the stack in our DFT code, 10 runs (371 atoms): 276 to 831 s each on 16 vCPUs (AMD EPYC, Intel Xeon)."]}